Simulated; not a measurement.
{"formula": "Rb2BaCd2Se4", "space_group": "C2/m", "property": "band gap", "method": {"name": "HSE06, without phonons or spin–orbit coupling, but for the values that name the coupling", "program": "dft", "known_error": "In our tests on 150 semiconductors to which it gave 1 to 4 eV, HSE06 missed the measured gap by 0.3 eV on average, and was up to about 1 eV too narrow in ionic ones."}, "notes": ["HSE06's band edges were sought on its k-mesh, at points where the ground state's bands lie at or near their edges, and where its own levels pointed to a narrower gap. So a place that symmetry doesn't fix is usually taken from those bands, and is only rough.", "Coordinates of k are in the reciprocal axes of the conventional cell."], "structure": {"cell": {"a": 17.082, "b": 4.445, "c": 8.353, "beta": 110.99}, "sites": [["Rb", "4i", 0.1237, 0, 0.5474], ["Ba", "2a", 0, 0, 0], ["Cd", "4i", 0.3274, 0, 0.023], ["Se", "4i", 0.2111, 0, 0.1821], ["Se", "4i", 0.4756, 0, 0.2557]], "relaxed_in": "r²SCAN+rVV10", "starting_structure": "a calculated one from the Alexandria database"}, "values": {"band_gap_eV": 2.13, "gap_type": "indirect", "valence_top_at": "near k = (0.96, 0.14, 0)", "conduction_bottom_at": "Γ", "least_direct_gap_eV": 2.19, "least_direct_gap_at": "Γ", "band_gap_with_spin_orbit_eV": 2.11}, "ground_state": {"method": "r²SCAN+rVV10", "program": "dft", "energy_above_hull_meV_per_atom": 17, "band_gap_eV": 1.61, "magnetic_order": "none"}, "notes_on_the_results": {"notes": ["The gap with spin–orbit coupling is HSE06's, less the 0.02 eV that the coupling takes from the gap in r²SCAN on this structure."]}, "run_times": {"this_property": ["HSE06 single point with band energies (9 atoms, 36 k-points, bands at 5 k-points): 43 s on 16 vCPUs (Intel Xeon).", "r²SCAN single point, 2 runs (9 atoms): 12 s (36 k-points) and 31 s (144 k-points) on 4 vCPUs (Intel Xeon).", "r²SCAN single point with band energies (9 atoms, 36 k-points, bands at 86 k-points): 13 s on 16 vCPUs (Intel Xeon).", "r²SCAN single point with band energies, 2 runs (9 atoms, 36 k-points): 14 s (bands at 20 k-points) and 24 s (bands at 15 k-points) on 4 vCPUs (Intel Xeon).", "r²SCAN+SOC single point with band energies (9 atoms, 36 k-points, with a search for the band edges over many further k-points): 18 s on 16 vCPUs (Intel Xeon).", "Together these used 25 vCPU-minutes.", "Of these, the runs added for a study of the band edges with spin–orbit coupling (methods run: r²SCAN, r²SCAN+SOC) used 14 vCPU-minutes.", "A calculation may also rest on runs that weren't added for it."]}}